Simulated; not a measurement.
{"formula": "SrCa3O4", "space_group": "Pm-3m", "property": "relaxed structure and formation energy", "method": {"name": "r²SCAN", "program": "dft", "known_error": "On oxides and halides in our tests, it missed measured formation enthalpies by 0.07 eV per atom and volumes by 1% on average. Its competing phases and elements may have used any of our builds. Put on one zero, their energies agreed within 0.13 meV per atom in nine of ten, but about one magnetic run in fifty ended in another state."}, "notes": ["A learned potential took the relaxation's first steps, and DFT finished it. No distortion of lower symmetry was looked for, except any that an order of spins or orbitals brings, so the crystal may be unstable against one.", "The hull is built from a list of measured and predicted phases of these elements, in the same method. Most of those were relaxed by a learned potential and then loosely by DFT, which in a few left the potential's cell as it was.", "A label such as O1 counts that element's sites, in the structure's order.", "The formation energy is relative to fcc Sr (ferromagnetic in r²SCAN, unlike the real metal; the moments lower that metal by about 8 meV per Sr atom), fcc Ca and O₂ molecules.", "Our list of phases has no other structure of this formula, so none was compared.", "The relaxed crystal is itself among the listed phases, one from the Materials Project.", "The gap in r²SCAN is typically 20 to 30% too narrow, by our tests."], "values": {"formation_energy_eV_per_atom": -3.113, "energy_above_hull_meV_per_atom": 45, "cohesive_energy_eV_per_atom": 5.54, "band_gap_eV": 3.9, "gap_is_direct": true, "least_direct_gap_eV": 3.9, "density_g_per_cm3": 3.83, "volume_Å3_per_atom": 14.71, "magnetic_order": "none", "dimensions_of_bonding": 3, "is_polar": false, "nearest_neighbours_Å": {"Ca–O": 2.45, "Sr–O": 2.45}, "neighbours": {"Sr": "6 O at 2.45 Å [SrO₆ octahedron]", "Ca": "6 O at 2.45 Å [CaO₆ octahedron]", "O1": "6 Ca at 2.45 Å", "O2": "2 Sr at 2.45 Å and 4 Ca at 2.45 Å"}, "shortest_distances_of_other_pairs_Å": {"Sr–Ca": 3.47, "Ca–Ca": 3.47}, "lowest_mixture_of_other_formulas": [{"formula": "CaO", "space_group": "Fm-3m", "share_of_atoms": 0.75, "formation_energy_eV_per_atom": -3.219, "structure_is_from": "the Materials Project"}, {"formula": "SrO", "space_group": "Fm-3m", "share_of_atoms": 0.25, "formation_energy_eV_per_atom": -2.976, "structure_is_from": "the Materials Project"}], "energy_above_that_mixture_meV_per_atom": 45}, "structure": {"cell": {"a": 4.901}, "sites": [["Sr", "1a", 0, 0, 0], ["Ca", "3c", 0, 0.5, 0.5], ["O", "1b", 0.5, 0.5, 0.5], ["O", "3d", 0.5, 0, 0]], "relaxed_in": "r²SCAN", "before_relaxation": {"source": "a calculated one from the Materials Project", "space_group": "Pm-3m", "cell": {"a": 4.946}, "sites": [["Sr", "1a", 0, 0, 0], ["Ca", "3c", 0, 0.5, 0.5], ["O", "1b", 0.5, 0.5, 0.5], ["O", "3d", 0.5, 0, 0]]}}, "notes_on_the_results": {"notes": ["Through its 6 O, Sr shares edges with 12 Ca, and corners with 6 Sr (Sr–O–Sr 180°). Through its 6 O, Ca shares edges with 4 Sr and 8 Ca, and corners with 6 Ca (Ca–O–Ca 180°).", "No moments survive from a start with parallel spins.", "The band gap is direct, at Γ."]}, "run_times": {"relaxation_and_ground_state": ["r²SCAN single point, 2 runs (8 atoms): 4 s (5×5×5 k-mesh, spin-polarised) and 6 s (500 k-points) on 4 vCPUs.", "r²SCAN relaxation (8 atoms, 5×5×5 k-mesh, 5 steps): 4 s on 4 vCPUs (AMD EPYC 9R45).", "r²SCAN single point with band energies, 2 runs (8 atoms, 5×5×5 k-mesh): 3 s (bands at 2 k-points) and 5 s (bands at 36 k-points) on 4 vCPUs (Intel Xeon).", "Together these used 88 vCPU-seconds."]}}